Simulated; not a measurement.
{"material": "amorphous ZrO₂", "defect": "electrons trapped by the film itself, singly and as a closed-shell pair", "method": "These results are calculated by density functional theory, in the hybrid HSE06 unless a key names another functional. The film is modelled by 6 periodic cells, with no surface, which were chosen from 12 for a low energy and a wide gap. First the learned potential PET-MAD-S 1.6 quenched them from the melt at about 70 K/ps, with springs to keep hot anions from pairing. r²SCAN then aged each by keeping whichever of over 100 local disturbances lowered it, and r²SCAN+rVV10 relaxed it to zero stress. Plain r²SCAN then relaxed its atoms once more. Each site is one cell, with the deepest trap that was found in it at each charge. A pair can lie elsewhere than a single carrier, or switch several bonds, so U needn't be one trap's. Our plane-wave PAW DFT code relaxed each charge at fixed volume and spin, first in r²SCAN (500 eV) from distorted starts and from the neighbouring charges' structures, and then in HSE06 (450 eV) from the best of those, at Γ. Spin–orbit coupling and zero-point motion are left out. Charged cells have Kumagai and Oba's correction, and vertical levels that of Gake et al., both in our own code, with the film's dielectric constants from perturbation theory in r²SCAN, at Γ in one to three of its cells.", "known_error": "In our tests, mostly on vacancies, H and main-group guests in oxides and nitrides, a site's thermodynamic level in HSE06 moved by 0.05 eV in VASP at the same structures (root mean square), by 0.2 in a cell four times as large, and by 0.2 with 60% more starts, which moved a mean of six sites by 0.1. Most hardly moved, and a few by 1 eV or more. Those starts moved HSE06's vertical levels by 0.4 eV, and formation energies in both HSE06 and r²SCAN by 0.2, apart from two sites in Si₃N₄. Where we compared them, HSE06's gaps of such cells lay from about 1.5 eV under measured ones (SiO₂ and AlN) to about 1 over (Nb₂O₅), so whether a level near an edge is in a real film's gap isn't settled.", "check_against_measurements": "In HSE06, eleven vertical levels in amorphous oxides were 0.9 eV from measured absorption, photoemission and detrapping energies (root mean square), which misses our bar of 0.6, though an absorption also has the attraction that these leave out. The error in a change was 1.2 eV, against 2.1 for predicting none. HSE06's thermodynamic levels in two silicate glasses failed against redox potentials in melts: under 80% of pairs were in order, and changes were worse than predicting none. A melt compensates each charge and these cells don't, and the errors follow the defect's charge, by about 1 eV for each unit.", "definitions": "A level is the Fermi level at which two relaxed charges are equal in energy, whatever barrier lies between them. A vertical level keeps the atoms of its first charge, and has no attraction between electron and hole. Each method's edges are its own highest filled and lowest empty levels of the same cell with nothing added. They can be tail states, and they and the film's own traps can lie on the miscoordinated atoms that a fast quench leaves. U is the level at which a charge gains an electron less that at which it loses one. A carrier counts as spread if under about half of it lies in a sphere of 15 atoms' volume. So small a cell can't hold a shallow, hydrogen-like state. A state with no unpaired electron is spin-restricted. Each method has its own state of each charge, which is the lowest that it found, except that one with a spread carrier has to be 0.7 eV lower to count. Charges that weren't tried can be lower, as the film itself can trap further carriers. A bond is any contact within 0.45 Å of the covalent radii's sum that no third atom bridges at over 80°. An atom's spin or share is that in its Voronoi cell.", "charges_tried": ["0", "−1", "−2"], "site": "6 of 6", "the_host_cells_atoms_by_number_of_bonds_in_r2scan": {"O": {"2": 3, "3": 46, "4": 23}, "Zr": {"5": 1, "6": 15, "7": 19, "8": 1}}, "structure_before_relaxing_made_from_the_r2scan_host": {"lattice_angstrom": [[10.994, 0.081, 0.074], [0.081, 10.905, 0.126], [0.074, 0.126, 11.398]], "positions_angstrom": {"O1": [4.86, 6.27, 2.72], "O2": [1.33, 9.78, 9.16], "O3": [1.56, 4.63, 2.19], "O4": [8.63, 9.08, 5.44], "O5": [1.15, 8.59, 0.86], "O6": [3.17, 3.55, 7.18], "O7": [1.29, 1.63, 1.76], "O8": [3.25, 0.79, 4.55], "O9": [8.78, 1.88, 11.35], "O10": [1.94, 6.89, 8.3], "O11": [4.23, 0.2, 7.14], "O12": [4.74, 4.0, 4.58], "O13": [1.36, 8.25, 5.72], "O14": [10.68, 7.02, 3.38], "O15": [9.12, 9.49, 0.29], "O16": [6.85, 5.17, 5.95], "O17": [9.93, 2.84, 2.06], "O18": [4.96, 5.86, 8.53], "O19": [7.55, 9.6, 9.31], "O20": [2.74, 5.62, 5.71], "O21": [7.05, 10.8, 6.62], "O22": [7.15, 7.21, 10.56], "O23": [6.08, 8.7, 4.34], "O24": [2.41, 1.27, 8.63], "O25": [8.53, 10.79, 3.04], "O26": [8.61, 3.41, 7.22], "O27": [5.68, 0.13, 3.44], "O28": [7.58, 5.42, 1.07], "O29": [0.25, 1.06, 4.26], "O30": [7.29, 3.99, 10.38], "O31": [9.87, 10.48, 9.27], "O32": [3.7, 9.11, 5.3], "O33": [3.99, 8.4, 8.26], "O34": [10.1, 6.32, 1.08], "O35": [4.88, 6.81, 5.82], "O36": [9.74, 4.17, 11.08], "O37": [2.22, 6.03, 0.09], "O38": [5.79, 3.35, 7.77], "O39": [5.4, 1.76, 5.48], "O40": [8.26, 4.4, 3.23], "O41": [3.13, 10.69, 11.05], "O42": [10.56, 3.95, 4.82], "O43": [4.65, 7.76, 10.76], "O44": [3.84, 3.52, 2.21], "O45": [0.65, 4.57, 8.17], "O46": [1.56, 3.14, 10.99], "O47": [7.77, 1.54, 8.84], "O48": [0.28, 0.12, 0.01], "O49": [0.97, 2.34, 6.91], "O50": [8.19, 2.13, 5.07], "O51": [9.76, 0.25, 6.69], "O52": [10.43, 7.45, 10.1], "O53": [6.68, 10.76, 0.66], "O54": [9.17, 5.47, 8.89], "O55": [4.88, 5.27, 11.4], "O56": [10.93, 6.08, 6.26], "O57": [7.51, 7.74, 2.2], "O58": [3.2, 4.48, 9.71], "O59": [2.13, 3.36, 4.54], "O60": [9.99, 8.19, 7.39], "O61": [2.49, 6.91, 3.2], "O62": [8.65, 6.5, 4.8], "O63": [4.62, 2.54, 10.69], "O64": [10.85, 9.64, 4.29], "O65": [10.77, 2.22, 9.39], "O66": [2.59, 9.57, 2.97], "O67": [6.43, 2.47, 2.07], "O68": [5.2, 10.3, 9.78], "O69": [3.85, 0.82, 1.68], "O70": [1.78, 10.8, 6.7], "O71": [5.13, 8.7, 1.71], "O72": [6.96, 8.06, 7.41], "Zr73": [1.81, 3.17, 8.94], "Zr74": [4.86, 4.76, 6.45], "Zr75": [8.81, 6.31, 2.68], "Zr76": [0.59, 2.77, 3.28], "Zr77": [10.78, 2.15, 0.3], "Zr78": [8.27, 11.0, 10.63], "Zr79": [2.06, 10.68, 1.35], "Zr80": [8.59, 9.63, 7.56], "Zr81": [4.85, 0.69, 11.36], "Zr82": [5.99, 8.37, 9.26], "Zr83": [1.09, 4.3, 6.12], "Zr84": [8.92, 3.3, 9.26], "Zr85": [1.01, 6.73, 1.73], "Zr86": [5.31, 10.55, 5.5], "Zr87": [2.97, 1.64, 6.38], "Zr88": [1.74, 10.13, 4.79], "Zr89": [10.83, 6.56, 8.28], "Zr90": [9.38, 0.24, 4.6], "Zr91": [4.16, 8.17, 3.35], "Zr92": [8.58, 4.17, 5.24], "Zr93": [4.9, 2.08, 3.3], "Zr94": [6.91, 7.29, 5.61], "Zr95": [7.09, 1.93, 6.89], "Zr96": [8.93, 6.11, 10.81], "Zr97": [6.99, 9.75, 2.47], "Zr98": [0.28, 0.51, 7.99], "Zr99": [10.95, 9.33, 10.79], "Zr100": [10.35, 7.87, 5.25], "Zr101": [8.01, 3.36, 1.32], "Zr102": [3.33, 10.3, 8.94], "Zr103": [2.94, 4.11, 0.49], "Zr104": [3.01, 7.53, 6.56], "Zr105": [3.26, 4.99, 3.58], "Zr106": [5.44, 4.09, 9.67], "Zr107": [3.37, 6.56, 9.74], "Zr108": [5.81, 6.78, 0.9]}}, "gap_in_hse06_ev": 5.24, "gap_in_r2scan_ev": 4.07, "levels": [{"charges": "0/−1", "above_valence_edge_in_hse06_ev": 4.59, "below_conduction_edge_in_hse06_ev": 0.65, "above_valence_edge_in_r2scan_ev": 3.71}, {"charges": "−1/−2", "above_valence_edge_in_hse06_ev": 4.56, "below_conduction_edge_in_hse06_ev": 0.68, "above_valence_edge_in_r2scan_ev": 3.82}, {"charges": "0/−2", "above_valence_edge_in_hse06_ev": 4.58, "below_conduction_edge_in_hse06_ev": 0.66, "above_valence_edge_in_r2scan_ev": 3.77}], "vertical_levels": [{"from_charge": "−1", "to_charge": "0", "above_valence_edge_in_hse06_ev": 3.41, "below_conduction_edge_in_hse06_ev": 1.83}, {"from_charge": "−1", "to_charge": "−2", "above_valence_edge_in_hse06_ev": 5.47, "below_conduction_edge_in_hse06_ev": -0.23, "notes_on_hse06": ["Here it lies within the conduction band."]}, {"from_charge": "−2", "to_charge": "−1", "above_valence_edge_in_hse06_ev": 3.44, "below_conduction_edge_in_hse06_ev": 1.8}], "u_by_charge_in_hse06_ev": {"−1": -0.04}, "states_in_hse06": [{"charge": "0", "unpaired_electrons": 0, "lowest_of_the_charges_tried_at_fermi_levels": "below 4.58 eV", "unpaired_electrons_tried_in_either_method": [0], "starts": {"HSE06": 1, "r²SCAN": 2}, "largest_force_ev_per_angstrom": 0.007}, {"charge": "−1", "unpaired_electrons": 1, "carriers": "bound", "correction_included_in_hse06_ev": 0.06, "atoms_with_most_spin": [{"atom": "Zr74", "spin": 0.33, "bonds": "O at 2.10, O at 2.14, O at 2.17, O at 2.18, O at 2.20, O at 2.44, O at 2.47 Å"}, {"atom": "Zr104", "spin": 0.26, "bonds": "O at 2.03, O at 2.12, O at 2.13, O at 2.16, O at 2.17, O at 2.18 Å"}], "other_minima": [{"uncorrected_energy_over_this_in_hse06_ev": 0.24, "unpaired_electrons": 1}, {"uncorrected_energy_over_this_in_hse06_ev": 0.52, "unpaired_electrons": 1}], "unpaired_electrons_tried_in_either_method": [1], "starts": {"HSE06": 6, "r²SCAN": 12}, "largest_force_ev_per_angstrom": 0.026, "relaxed_positions_of_atoms_that_moved_over_0.15_angstrom": {"O18": [5.17, 5.91, 8.69]}}, {"charge": "−2", "unpaired_electrons": 0, "carriers": "bound", "lowest_of_the_charges_tried_at_fermi_levels": "above 4.58 eV", "correction_included_in_hse06_ev": 0.26, "trapped_pairs": [{"what": "a pair of electrons", "mainly_on": [{"atom": "Zr74", "share": 0.23, "bonds": "O at 2.02, O at 2.03, O at 2.07, O at 2.24, O at 2.27, O at 2.82 Å"}, {"atom": "Zr95", "share": 0.21, "bonds": "O at 2.11, O at 2.14, O at 2.15, O at 2.16, O at 2.17, O at 2.25 Å"}, {"atom": "Zr92", "share": 0.19, "bonds": "O at 2.09, O at 2.10, O at 2.11, O at 2.11, O at 2.15, O at 2.69 Å"}]}], "unpaired_electrons_tried_in_either_method": [0], "starts": {"HSE06": 1, "r²SCAN": 17}, "largest_force_ev_per_angstrom": 0.025, "relaxed_positions_of_atoms_that_moved_over_0.15_angstrom": {"O11": [4.14, 0.08, 7.13], "O12": [4.82, 3.91, 4.29], "O18": [5.16, 6.04, 8.81], "O20": [2.45, 5.61, 5.55], "O26": [8.77, 3.38, 7.25], "O27": [5.77, 0.28, 3.51], "O35": [4.74, 6.74, 5.5], "O38": [5.98, 3.27, 8.01], "O39": [5.26, 1.89, 5.78], "O44": [3.71, 3.49, 2.14], "O50": [8.32, 1.97, 5.04], "O56": [10.73, 6.02, 6.27], "O62": [8.51, 6.69, 4.73], "Zr74": [5.28, 4.07, 6.25], "Zr92": [8.43, 4.07, 5.28], "Zr93": [4.87, 2.1, 3.13], "Zr94": [6.75, 7.29, 5.61], "Zr104": [3.01, 7.39, 6.5]}}]}